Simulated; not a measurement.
{"formula": "Ti3Nb4V2", "space_group": "P-1", "property": "relaxed structure and formation energy", "method": {"name": "r²SCAN", "program": "dft", "known_error": "On magnetic metals in our tests, it missed measured formation enthalpies by 0.08 eV per atom and volumes by 2% on average. Its competing phases and elements may have used any of our builds. Put on one zero, their energies agreed within 0.13 meV per atom in nine of ten, but about one magnetic run in fifty ended in another state."}, "notes": ["A learned potential took the relaxation's first steps, and DFT finished it. No distortion of lower symmetry was looked for, except any that an order of spins or orbitals brings, so the crystal may be unstable against one.", "The hull is built from a list of measured and predicted phases of these elements, in the same method. Most of those were relaxed by a learned potential and then loosely by DFT, which in a few left the potential's cell as it was.", "In our tests the cohesive energies of 22 transition metals missed by 0.4 eV per atom on average, and a compound carries its elements' errors in proportion.", "The states at the Fermi level are averaged over about 0.1 eV.", "A label such as Ti1 counts that element's sites, in the structure's order.", "The formation energy is relative to ω-Ti (lower in r²SCAN than its usual form), bcc Nb and bcc V.", "Our list of phases has no other structure of this formula, so none was compared.", "r²SCAN can give a metal moments that are too large, or that the real one lacks, and can choose the wrong order."], "values": {"formation_energy_eV_per_atom": 0.047, "energy_above_hull_meV_per_atom": 68, "cohesive_energy_eV_per_atom": 5.41, "band_gap_eV": 0.0, "states_at_fermi_level_per_eV_per_atom": 1.31, "unenhanced_sommerfeld_coefficient_mJ_per_K2_per_mol_of_atoms": 3.09, "density_g_per_cm3": 6.71, "volume_Å3_per_atom": 16.96, "magnetic_order": "antiferromagnetic", "kind_of_order_is_decided_in_this_method": true, "net_moment_μB_per_formula_unit": 0.0, "dimensions_of_bonding": 3, "is_polar": false, "nearest_neighbours_Å": {"Nb–Nb": 2.68, "Ti–V": 2.71, "Nb–V": 2.75}, "neighbours": {"Ti1": "4 V at 2.72 to 3.22 Å, 6 Nb at 2.76 to 3.27 Å and 3 Ti (1 at 2.82, 1 at 2.86 and 1 at 3.14 Å)", "Ti2": "3 V (1 at 2.71, 1 at 3.12 and 1 at 3.15 Å), 6 Nb at 2.74 to 3.31 Å and 4 Ti at 2.82 to 2.86 Å", "Ti3": "3 V (2 at 2.79 and 1 at 3.31 Å), 6 Nb at 2.81 to 3.24 Å and 5 Ti at 2.83 to 3.28 Å", "Nb1": "6 Nb (4 at 2.73 to 2.89 and 2 at 3.27 to 3.28 Å), 3 Ti (1 at 2.74, 1 at 2.76 and 1 at 3.24 Å) and 5 V (2 at 2.75, 1 at 3.22 and 2 at 3.25 Å)", "Nb2": "1 V at 2.76 Å, 6 Nb (3 at 2.76 to 2.83 and 3 at 3.23 to 3.36 Å) and 7 Ti at 2.81 to 3.31 Å", "Nb3": "6 Nb (3 at 2.68 to 2.76 and 3 at 3.20 to 3.36 Å), 5 V (2 at 2.81 to 2.82 and 3 at 3.20 to 3.26 Å) and 3 Ti (1 at 2.81, 1 at 2.82 and 1 at 2.87 Å)", "Nb4": "7 Nb (4 at 2.76 to 2.79 and 3 at 3.20 to 3.31 Å), 2 V at 2.85 and 2.87 Å and 5 Ti at 2.90 to 3.27 Å", "V1": "5 Ti at 2.72 to 3.12 Å, 2 V at 2.75 and 2.77 Å and 6 Nb at 2.75 to 3.26 Å", "V2": "5 Ti (2 at 2.71 to 2.75 and 3 at 3.15 to 3.31 Å), 2 V at 2.75 and 2.79 Å and 7 Nb (4 at 2.75 to 2.85 and 3 at 3.22 to 3.25 Å)"}, "lowest_mixture_of_other_formulas": [{"formula": "NbV2", "space_group": "P6_3/mmc", "share_of_atoms": 0.333, "formation_energy_eV_per_atom": -0.063, "structure_is_by_analogy": true}, {"formula": "Nb", "share_of_atoms": 0.333}, {"formula": "Ti", "share_of_atoms": 0.333}], "energy_above_that_mixture_meV_per_atom": 68}, "structure": {"cell": {"a": 6.46, "b": 7.017, "c": 7.818, "alpha": 69.55, "beta": 67.38, "gamma": 77.71}, "sites": [["Ti", "2i", 0.0293, 0.238, 0.3142], ["Ti", "2i", 0.1277, 0.1269, 0.6595], ["Ti", "2i", 0.2445, 0.0035, 0.0014], ["Nb", "2i", 0.3042, 0.4424, 0.6708], ["Nb", "2i", 0.3574, 0.8875, 0.3394], ["Nb", "2i", 0.4228, 0.3408, 0.9932], ["Nb", "2i", 0.4668, 0.7791, 0.6744], ["V", "2i", 0.0788, 0.6617, 0.0126], ["V", "2i", 0.194, 0.5544, 0.34]], "relaxed_in": "r²SCAN", "before_relaxation": {"source": "a calculated one from the Alexandria database", "space_group": "P-1", "cell": {"a": 6.453, "b": 6.98, "c": 7.823, "alpha": 69.86, "beta": 67.17, "gamma": 77.42}, "sites": [["Ti", "2i", 0.0305, 0.242, 0.308], ["Ti", "2i", 0.1278, 0.1278, 0.6527], ["Ti", "2i", 0.2326, 0.0003, 0.0016], ["Nb", "2i", 0.3035, 0.4418, 0.6683], ["Nb", "2i", 0.3508, 0.888, 0.3381], ["Nb", "2i", 0.4204, 0.3364, 0.9929], ["Nb", "2i", 0.467, 0.7771, 0.6762], ["V", "2i", 0.0795, 0.6436, 0.0233], ["V", "2i", 0.1894, 0.547, 0.3456]]}}, "run_times": {"relaxation_and_ground_state": ["The learned potential PET-OMat, first guess at the structure, which DFT may not use (18 atoms): 16 s on 4 vCPUs (Intel Xeon).", "r²SCAN single point (18 atoms, 36 k-points, spin-polarised): 66 s on 16 vCPUs (Intel Xeon).", "r²SCAN relaxation, 3 runs (spin-polarised): from 2.7 min (36 atoms, 72 k-points, 7 steps) to 5.2 min (36 atoms, 80 k-points, 8 steps) on 16 vCPUs (Intel Xeon), summing to 13 min.", "r²SCAN single point, 55 runs: from 19 s (18 atoms, 180 k-points, spin-polarised, light settings) to 4.5 min (36 atoms, 168 k-points, spin-polarised) on 16 vCPUs, summing to 1.7 h.", "r²SCAN single point with band energies (36 atoms, 160 k-points, bands at 202 k-points, spin-polarised): 7.3 min on 16 vCPUs (Intel Xeon).", "Together these used 33 vCPU-hours."]}}